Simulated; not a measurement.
{"material": "amorphous SiO₂/largely crystalline HfO₂ with an oxide layer of 50% La and 50% Li", "family": "dipole layers between amorphous silica and largely crystalline hafnia", "design": {"dopant": "La", "codopant": "Li", "share": 50}, "added_cations_1e14_per_cm2": {"La": 3.63, "Li": 3.63}, "method": "Learned potentials made this structure. NEP89 quenched the two films, and PET-MAD relaxed them, and then, with every mass set to 25 u, melted the middle of the stack at 5000 K, held it at 3200 K for 4.5 ps, cooled it to 1400 K in 9 ps and then to 100 K, and relaxed it. r²SCAN at 500 eV (PAW, Γ point, dipole correction) then relaxed it for up to 12 steps, towards 0.12 eV/Å. Atoms tagged 0 stayed where the potentials put them, and those tagged 2 moved as one body. The undoped stacks' and crystalline oxides' values were calculated beforehand in the DFT code, with the same PAW files. A threshold shift is the vacuum step of a blank, which is the same stack with a layer of HfO₂, less this stack's.", "check_against_measurements": "This method missed its check: for six elements, differences between mean shifts were 0.32 V off, where 0.25 was allowed and predicting no change gives 0.44. That supports a large change's direction, and not its size. The other quantities are unchecked. No measured shift was compared for Li.", "limits": "There is no silicon channel, gate metal or fixed charge, and the layer was put at the interface by hand. The potentials have no explicit long-range electrostatics. PET-MAD's energies favour large dipoles more than r²SCAN's do, so it probably exaggerates differences between layers. The slab's free faces can set its gap. The melt's height is fixed by an assumed volume for each oxide, which the added thickness mostly repeats.", "note": "This is one small glass. Its step scatters from glass to glass by 0.6 to 1.2 V, depending on the layer, so only the mean of many is a prediction. A state's shares are as the DFT code divides it among the atoms, and another division would give other shares.", "zero_of_the_shifts": "The blank only adds HfO₂ to HfO₂, which should shift nothing, yet its vacuum step lies 0.26 ± 0.05 V from that of the stack with no layer, for an unknown cause. So the zero of these shifts is unsure by about that much, and those from the blank were mostly more negative than the measured ones.", "threshold_shift_of_all_cells_V": {"mean": -0.989, "standard_error": 0.079, "cells": 128, "mean_from_the_stack_with_no_layer": -0.724}, "r2SCAN": {"vacuum_step_hafnia_less_silica_eV": -0.176, "slab_gap_eV": 3.814, "highest_filled_state_shares": {"O": 0.95, "Si": 0.0, "Hf": 0.04, "La": 0.0, "Li": 0.0}, "lowest_empty_state_shares": {"O": 0.41, "Si": 0.01, "Hf": 0.56, "La": 0.02, "Li": 0.0}, "threshold_shift_V": -1.499, "largest_force_left_eV_per_angstrom": 0.08, "dopants": {"La": {"effective_coordination_number": 4.97, "oxygen_bond_angstrom": 2.404, "share_of_its_oxygens_on_Si": 0.67, "share_of_its_oxygens_on_Hf": 0.5}, "Li": {"effective_coordination_number": 3.43, "oxygen_bond_angstrom": 2.029, "share_of_its_oxygens_on_Si": 0.71, "share_of_its_oxygens_on_Hf": 0.57}}, "Si_O_Si_bridges": 36, "oxygens_on_one_Si": 24, "O_O_bonds": 0}, "structure_from_the_learned_potentials": {"cell_angstrom": [10.5, 10.5, 29.0], "elements": "O O O Si O O O Si Si Si O O O O Si O O O O O O O O O O Si Si O O O Si Si O Si O O Si O O O Si Si Si O Si O O Si O O O O O O O O Si O Si O O Si Si O Si O Si Si O Si O O O Hf O O Hf O O Hf O O O Hf O O Hf Hf Hf O O Hf Hf O O O Hf Hf O O O O O O O Hf O Hf Hf Hf O O O O O O O Hf O O Hf O O Hf O Hf O O O Hf Hf O Hf O O O O O O O O Hf Hf O La O Li O O O Li Li O La O Li La O O La", "tags": "1001110110101101100000101001101011100010000010100111001000101100001101112212211111121222211122112122221221111212122211112211211111112121122221211111111111111111", "positions_angstrom": [[8.709, 10.194, 14.942], [8.244, 7.063, 5.474], [1.873, 1.411, 7.293], [4.588, 4.893, 15.93], [1.748, 5.014, 12.542], [9.353, 4.168, 9.771], [1.326, 9.439, 7.562], [4.506, 9.889, 13.316], [10.157, 2.772, 9.924], [7.905, 9.722, 8.769], [8.269, 6.202, 17.506], [9.821, 8.393, 6.752], [7.589, 5.884, 9.786], [6.162, 5.944, 13.158], [4.308, 3.884, 6.682], [3.515, 3.908, 10.818], [5.957, 3.151, 10.287], [9.495, 9.501, 9.099], [7.973, 9.884, 5.558], [5.726, 4.216, 5.959], [7.394, 2.097, 5.826], [3.8, 10.243, 7.787], [10.224, 0.936, 16.997], [7.485, 3.846, 7.875], [4.479, 8.963, 14.628], [7.238, 3.66, 6.262], [0.405, 1.994, 7.042], [2.545, 2.568, 12.887], [8.259, 5.318, 14.461], [1.698, 5.361, 8.029], [6.87, 6.254, 14.572], [2.68, 9.256, 8.41], [8.055, 8.305, 11.9], [1.824, 9.463, 11.693], [1.017, 3.057, 10.756], [7.784, 0.582, 7.888], [1.443, 4.853, 6.498], [3.001, 4.612, 5.988], [0.293, 6.674, 15.403], [8.394, 4.509, 5.484], [8.338, 4.94, 8.733], [3.43, 1.327, 7.682], [1.965, 6.646, 8.968], [0.536, 7.417, 9.025], [7.048, 9.508, 11.703], [4.382, 4.26, 8.286], [9.193, 1.768, 10.732], [0.031, 8.687, 8.155], [7.431, 8.528, 7.73], [2.26, 9.499, 10.066], [7.354, 7.773, 14.839], [5.939, 5.827, 15.838], [0.649, 3.451, 6.405], [0.347, 5.81, 5.695], [7.028, 9.972, 10.085], [4.195, 2.248, 6.595], [9.213, 5.822, 6.01], [9.158, 5.789, 7.637], [9.194, 3.911, 19.407], [9.852, 1.128, 6.162], [0.415, 10.212, 12.083], [2.215, 3.643, 11.75], [8.248, 0.815, 6.334], [3.086, 7.684, 8.349], [8.273, 8.459, 6.315], [10.147, 2.132, 8.438], [1.218, 6.386, 11.811], [4.479, 3.317, 9.654], [3.798, 1.894, 9.154], [10.098, 0.371, 15.499], [2.169, 6.249, 10.48], [7.57, 0.338, 12.499], [9.277, 0.953, 21.251], [5.353, 9.789, 21.951], [2.117, 2.461, 15.865], [4.079, 2.647, 23.149], [5.552, 6.11, 21.639], [4.498, 9.669, 19.281], [9.646, 7.766, 20.797], [3.124, 4.853, 19.133], [10.38, 2.767, 19.322], [9.81, 5.429, 19.387], [2.051, 6.376, 19.989], [2.973, 7.672, 22.895], [5.507, 9.341, 12.155], [1.185, 4.323, 21.456], [5.446, 2.577, 21.609], [7.906, 0.91, 22.787], [0.515, 6.319, 21.439], [0.666, 9.622, 15.469], [10.186, 1.673, 14.448], [0.769, 9.615, 17.91], [2.732, 4.326, 22.758], [3.534, 9.627, 23.344], [8.986, 3.678, 21.017], [7.304, 6.59, 20.536], [0.114, 2.521, 21.716], [3.856, 1.044, 18.803], [6.152, 8.058, 22.44], [7.001, 5.897, 23.136], [3.939, 4.23, 21.113], [6.467, 4.295, 21.232], [7.216, 2.693, 15.689], [8.867, 9.431, 22.749], [1.278, 8.267, 21.986], [10.314, 5.87, 17.191], [3.308, 5.791, 15.744], [8.842, 3.449, 15.026], [1.152, 2.645, 17.621], [8.128, 7.531, 22.31], [2.466, 8.413, 17.429], [9.275, 2.58, 23.268], [4.936, 0.871, 13.885], [1.602, 2.656, 23.321], [1.703, 6.081, 23.2], [1.257, 0.664, 21.78], [7.377, 9.083, 20.62], [8.452, 7.462, 19.046], [7.846, 3.589, 18.598], [7.414, 8.904, 18.068], [10.364, 9.76, 21.187], [4.006, 7.7, 21.237], [4.451, 6.399, 18.93], [6.304, 2.666, 17.632], [6.29, 10.467, 23.526], [7.77, 0.056, 19.444], [9.665, 10.019, 19.253], [4.76, 1.293, 17.005], [10.29, 7.766, 17.983], [3.218, 8.077, 19.298], [3.488, 2.222, 14.582], [10.13, 6.45, 11.874], [8.039, 4.223, 22.634], [7.251, 0.904, 17.732], [6.57, 0.848, 21.222], [1.543, 9.253, 19.732], [2.027, 0.726, 17.989], [6.8, 2.662, 23.117], [9.431, 5.956, 22.646], [3.956, 0.85, 21.273], [4.158, 5.938, 23.158], [9.384, 1.087, 12.604], [2.832, 1.046, 22.919], [5.399, 2.302, 19.444], [7.29, 4.656, 11.774], [2.738, 2.84, 18.991], [6.172, 5.876, 17.878], [4.81, 4.226, 17.417], [10.026, 3.84, 16.577], [3.031, 10.061, 12.609], [8.906, 7.195, 10.662], [6.657, 1.794, 13.854], [1.554, 4.792, 17.819], [9.491, 7.937, 13.963], [4.68, 3.722, 14.793], [7.161, 1.751, 9.789], [2.477, 7.767, 15.253], [8.383, 2.861, 13.065], [1.701, 7.898, 12.375], [6.52, 9.758, 16.196]]}, "structure_after_r2SCAN": {"cell_angstrom": [10.5, 10.5, 29.0], "elements": "O O O Si O O O Si Si Si O O O O Si O O O O O O O O O O Si Si O O O Si Si O Si O O Si O O O Si Si Si O Si O O Si O O O O O O O O Si O Si O O Si Si O Si O Si Si O Si O O O Hf O O Hf O O Hf O O O Hf O O Hf Hf Hf O O Hf Hf O O O Hf Hf O O O O O O O Hf O Hf Hf Hf O O O O O O O Hf O O Hf O O Hf O Hf O O O Hf Hf O Hf O O O O O O O O Hf Hf O La O Li O O O Li Li O La O Li La O O La", "tags": "1001110110101101100000101001101011100010000010100111001000101100001101112212211111121222211122112122221221111212122211112211211111112121122221211111111111111111", "positions_angstrom": [[8.837, 10.274, 14.419], [8.244, 7.063, 5.474], [1.873, 1.411, 7.293], [4.622, 4.871, 15.684], [1.658, 4.913, 12.49], [9.304, 4.126, 9.788], [1.326, 9.439, 7.562], [4.497, 9.803, 13.18], [10.067, 2.698, 9.943], [7.905, 9.722, 8.769], [8.338, 6.146, 17.195], [9.821, 8.393, 6.752], [7.578, 5.913, 9.743], [6.037, 6.073, 13.049], [4.308, 3.884, 6.682], [3.369, 3.9, 10.73], [5.875, 3.163, 10.348], [9.495, 9.501, 9.099], [7.973, 9.884, 5.558], [5.726, 4.216, 5.959], [7.394, 2.097, 5.826], [3.8, 10.243, 7.787], [10.199, 0.857, 16.703], [7.485, 3.846, 7.875], [4.532, 8.892, 14.505], [7.238, 3.66, 6.262], [0.405, 1.994, 7.042], [2.691, 2.468, 12.83], [8.194, 5.326, 14.185], [1.698, 5.361, 8.029], [6.85, 6.303, 14.416], [2.68, 9.256, 8.41], [8.048, 8.32, 11.775], [1.768, 9.395, 11.648], [0.898, 2.909, 10.854], [7.784, 0.582, 7.888], [1.443, 4.853, 6.498], [3.001, 4.612, 5.988], [0.334, 6.57, 15.095], [8.394, 4.509, 5.484], [8.338, 4.94, 8.733], [3.43, 1.327, 7.682], [1.965, 6.646, 8.968], [0.536, 7.417, 9.025], [6.962, 9.459, 11.597], [4.382, 4.26, 8.286], [9.086, 1.624, 10.622], [0.031, 8.687, 8.155], [7.431, 8.528, 7.73], [2.25, 9.48, 10.053], [7.378, 7.803, 14.684], [5.976, 5.81, 15.698], [0.649, 3.451, 6.405], [0.347, 5.81, 5.695], [6.921, 9.92, 9.998], [4.195, 2.248, 6.595], [9.213, 5.822, 6.01], [9.158, 5.789, 7.637], [9.225, 3.847, 19.066], [9.852, 1.128, 6.162], [0.358, 10.124, 12.003], [2.17, 3.518, 11.758], [8.248, 0.815, 6.334], [3.086, 7.684, 8.349], [8.273, 8.459, 6.315], [10.147, 2.132, 8.438], [1.17, 6.281, 11.741], [4.426, 3.323, 9.658], [3.798, 1.894, 9.154], [10.187, 0.381, 15.179], [2.184, 6.22, 10.463], [7.385, 0.368, 12.297], [9.334, 0.869, 20.883], [5.411, 9.706, 21.584], [2.089, 2.486, 15.581], [4.137, 2.563, 22.781], [5.61, 6.026, 21.271], [4.543, 9.604, 18.825], [9.706, 7.694, 20.438], [3.194, 4.75, 18.807], [10.372, 2.668, 18.977], [9.888, 5.341, 19.063], [2.114, 6.301, 19.623], [3.03, 7.589, 22.528], [5.423, 9.187, 11.998], [1.242, 4.239, 21.088], [5.504, 2.493, 21.241], [7.964, 0.826, 22.419], [0.573, 6.236, 21.071], [0.697, 9.585, 15.175], [10.267, 1.74, 14.204], [0.821, 9.533, 17.571], [2.79, 4.242, 22.391], [3.591, 9.544, 22.976], [9.024, 3.582, 20.66], [7.366, 6.514, 20.159], [0.172, 2.437, 21.348], [3.857, 0.979, 18.455], [6.21, 7.975, 22.073], [7.059, 5.814, 22.768], [3.997, 4.146, 20.746], [6.525, 4.212, 20.864], [7.263, 2.675, 15.426], [8.924, 9.348, 22.382], [1.336, 8.184, 21.618], [10.4, 5.796, 16.908], [3.335, 5.735, 15.458], [8.86, 3.467, 14.758], [1.166, 2.587, 17.326], [8.185, 7.448, 21.943], [2.497, 8.311, 17.082], [9.333, 2.496, 22.901], [4.994, 0.766, 13.688], [1.659, 2.572, 22.953], [1.761, 5.998, 22.832], [1.314, 0.58, 21.413], [7.425, 9.01, 20.228], [8.51, 7.443, 18.697], [7.854, 3.565, 18.271], [7.497, 8.883, 17.688], [10.422, 9.676, 20.82], [4.064, 7.616, 20.87], [4.535, 6.318, 18.616], [6.324, 2.659, 17.323], [6.348, 10.383, 23.159], [7.832, -0.002, 19.096], [9.714, 9.907, 18.896], [4.681, 1.34, 16.557], [10.357, 7.689, 17.658], [3.283, 7.983, 18.932], [3.645, 2.126, 14.58], [10.084, 6.378, 11.737], [8.097, 4.14, 22.266], [7.17, 0.869, 17.437], [6.628, 0.765, 20.854], [1.624, 9.199, 19.378], [2.069, 0.656, 17.59], [6.858, 2.579, 22.749], [9.489, 5.872, 22.279], [4.014, 0.767, 20.905], [4.215, 5.854, 22.79], [9.292, 0.986, 12.528], [2.89, 0.963, 22.552], [5.402, 2.23, 19.082], [7.174, 4.722, 11.719], [2.727, 2.733, 18.724], [6.282, 5.843, 17.673], [4.766, 4.154, 17.159], [10.025, 3.786, 16.324], [2.972, 9.928, 12.604], [8.894, 7.186, 10.539], [6.636, 1.801, 13.592], [1.609, 4.696, 17.511], [9.524, 7.898, 13.74], [4.786, 3.696, 14.562], [7.064, 1.6, 10.263], [2.499, 7.685, 14.912], [8.335, 2.818, 12.856], [1.61, 7.82, 12.309], [6.449, 9.739, 15.913]]}, "run_times": ["melt and quench of 2 cells with the learned potential PET-MAD, 64 runs (160 atoms): 3,018 to 5,734 s each on 4 vCPUs (AMD EPYC, Intel Xeon).", "r²SCAN relaxation, 128 runs (160 atoms): 147 to 932 s each on 16 vCPUs (AMD EPYC, Intel Xeon).", "HSE06 single point, 4 runs (160 atoms): 391 to 880 s each on 16 vCPUs (AMD EPYC, Intel Xeon)."]}